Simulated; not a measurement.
{"material": "amorphous SiO₂/largely crystalline HfO₂ with an oxide layer of 75% Lu and 25% W", "family": "dipole layers between amorphous silica and largely crystalline hafnia", "design": {"dopant": "W", "codopant": "Lu", "share": 75}, "added_cations_1e14_per_cm2": {"Lu": 5.44, "W": 1.81}, "method": "Learned potentials made this structure. NEP89 quenched the two films, and PET-MAD relaxed them, and then, with every mass set to 25 u, melted the middle of the stack at 5000 K, held it at 3200 K for 4.5 ps, cooled it to 1400 K in 9 ps and then to 100 K, and relaxed it. r²SCAN at 500 eV (PAW, Γ point, dipole correction) then relaxed it for up to 12 steps, towards 0.12 eV/Å. Atoms tagged 0 stayed where the potentials put them, and those tagged 2 moved as one body. The undoped stacks' and crystalline oxides' values were calculated beforehand in the DFT code, with the same PAW files. A threshold shift is the vacuum step of a blank, which is the same stack with a layer of HfO₂, less this stack's.", "check_against_measurements": "This method missed its check: for six elements, differences between mean shifts were 0.32 V off, where 0.25 was allowed and predicting no change gives 0.44. That supports a large change's direction, and not its size. The other quantities are unchecked. No measured shift was compared for Lu. No measured shift was compared for W.", "limits": "There is no silicon channel, gate metal or fixed charge, and the layer was put at the interface by hand. The potentials have no explicit long-range electrostatics. PET-MAD's energies favour large dipoles more than r²SCAN's do, so it probably exaggerates differences between layers. The slab's free faces can set its gap. The melt's height is fixed by an assumed volume for each oxide, which the added thickness mostly repeats.", "note": "This is one small glass. Its step scatters from glass to glass by 0.6 to 1.2 V, depending on the layer, so only the mean of many is a prediction. A state's shares are as the DFT code divides it among the atoms, and another division would give other shares.", "zero_of_the_shifts": "The blank only adds HfO₂ to HfO₂, which should shift nothing, yet its vacuum step lies 0.26 ± 0.05 V from that of the stack with no layer, for an unknown cause. So the zero of these shifts is unsure by about that much, and those from the blank were mostly more negative than the measured ones. This layer's mean shift is negative from the blank and positive from the stack with no layer, so the calculation doesn't show which way it moves a threshold.", "threshold_shift_of_all_cells_V": {"mean": -0.104, "standard_error": 0.07, "cells": 127, "mean_from_the_stack_with_no_layer": 0.164}, "r2SCAN": {"vacuum_step_hafnia_less_silica_eV": -2.068, "slab_gap_eV": 3.116, "highest_filled_state_shares": {"O": 0.9, "Si": 0.03, "Hf": 0.0, "Lu": 0.07, "W": 0.0}, "lowest_empty_state_shares": {"O": 0.41, "Si": 0.01, "Hf": 0.03, "Lu": 0.02, "W": 0.53}, "threshold_shift_V": 0.445, "largest_force_left_eV_per_angstrom": 0.112, "dopants": {"Lu": {"effective_coordination_number": 5.1, "oxygen_bond_angstrom": 2.222, "share_of_its_oxygens_on_Si": 0.38, "share_of_its_oxygens_on_Hf": 0.42}, "W": {"effective_coordination_number": 4.81, "oxygen_bond_angstrom": 1.843, "share_of_its_oxygens_on_Si": 0.1, "share_of_its_oxygens_on_Hf": 0.4}}, "Si_O_Si_bridges": 43, "oxygens_on_one_Si": 10, "O_O_bonds": 0}, "structure_from_the_learned_potentials": {"cell_angstrom": [10.5, 10.5, 29.0], "elements": "O Si O Si O O O Si Si Si Si O O O O O O O Si O O O O O O O O Si Si O O O Si Si Si Si O O O O O Si O Si Si O O Si O O O Si Si Si O O Si O O O O O O O O O O Si Si O O Si O O O O Hf O Hf O Hf O O O O O O O Hf O O O O Hf O Hf Hf Hf Hf Hf O O O O O O O O Hf Hf O O O O O O O O Hf Hf O O Hf O Hf O O Hf O Hf O Hf O O Hf O Hf O Hf Hf O Hf O O O O Lu O O O O O Lu Lu O O O Lu O Lu W O Lu O O O W", "tags": "11100011011101111000110011011101001011001111000111100000000100000100000112211211111112122112122122112222121111211122211212222222211211212212112211111111111111111111111", "positions_angstrom": [[8.298, 5.006, 11.77], [3.063, 4.806, 16.531], [6.314, 2.543, 9.347], [8.991, 2.382, 6.146], [5.299, 9.043, 7.045], [9.316, 6.219, 5.06], [2.008, 0.904, 12.938], [6.621, 9.445, 12.331], [4.609, 7.704, 7.628], [1.593, 3.852, 11.165], [5.058, 3.259, 10.077], [2.009, 0.302, 10.328], [9.418, 9.768, 7.407], [0.808, 2.451, 11.116], [7.153, 5.219, 9.479], [8.441, 1.16, 14.584], [4.464, 4.71, 9.474], [3.86, 3.095, 7.933], [1.38, 1.75, 6.505], [6.755, 5.609, 5.052], [2.63, 3.86, 12.434], [4.641, 7.638, 9.268], [10.026, 8.776, 5.059], [5.055, 3.831, 5.793], [5.841, 3.853, 11.407], [8.588, 0.957, 9.776], [8.08, 2.36, 7.5], [4.788, 7.444, 10.925], [9.695, 5.801, 11.196], [9.619, 7.097, 12.098], [10.437, 7.407, 7.257], [6.457, 9.91, 16.054], [5.292, 5.45, 5.726], [2.692, 6.386, 6.077], [2.857, 1.133, 9.246], [8.342, 5.941, 8.686], [6.069, 6.503, 11.412], [9.691, 5.763, 9.576], [0.071, 2.704, 6.418], [8.96, 0.892, 5.441], [1.987, 4.25, 9.606], [1.17, 0.921, 11.59], [0.544, 5.015, 11.648], [9.16, 10.149, 10.612], [9.948, 10.167, 5.909], [8.339, 5.241, 7.245], [8.464, 3.611, 5.227], [7.464, 1.563, 8.771], [5.318, 8.87, 11.566], [7.9, 9.461, 11.351], [2.062, 6.12, 16.853], [4.161, 2.634, 6.411], [5.199, 0.071, 7.56], [8.218, 5.172, 5.626], [0.951, 0.298, 5.906], [2.693, 2.35, 5.739], [10.4, 7.28, 5.627], [2.547, 5.174, 7.17], [3.906, 0.121, 8.538], [9.963, 9.032, 9.701], [8.208, 7.57, 8.526], [5.4, 6.366, 7.093], [3.919, 6.022, 5.042], [6.625, 0.3, 8.267], [1.715, 1.569, 8.068], [3.795, 2.186, 10.21], [4.995, 1.237, 6.434], [9.597, 8.398, 8.257], [3.162, 4.442, 8.498], [3.12, 7.67, 6.971], [1.366, 6.71, 5.225], [6.812, 5.129, 11.066], [3.415, 4.663, 14.966], [1.757, 9.736, 23.953], [1.758, 6.238, 23.958], [10.419, 6.294, 20.35], [4.158, 4.389, 19.711], [1.755, 2.735, 23.954], [6.733, 9.786, 18.374], [7.912, 6.446, 19.613], [4.392, 1.082, 19.841], [5.581, 7.519, 15.827], [10.31, 4.556, 18.419], [5.007, 6.233, 20.088], [3.05, 2.437, 19.312], [4.162, 4.488, 21.944], [2.323, 7.676, 19.313], [9.412, 4.494, 21.943], [2.908, 7.986, 23.529], [3.067, 10.063, 19.535], [0.112, 9.671, 20.276], [9.415, 7.986, 21.944], [2.229, 4.756, 19.508], [2.904, 0.986, 23.526], [6.683, 0.988, 22.14], [1.112, 6.18, 18.679], [0.322, 9.736, 22.424], [5.573, 6.238, 22.428], [4.15, 8.165, 19.842], [9.181, 7.958, 19.818], [9.409, 0.992, 21.941], [1.437, 4.488, 22.139], [9.448, 9.74, 23.892], [9.446, 2.74, 23.894], [7.19, 4.426, 18.348], [9.45, 6.238, 23.9], [4.212, 0.824, 14.973], [7.696, 8.185, 17.463], [1.4, 9.564, 18.587], [8.818, 4.574, 19.776], [6.687, 4.489, 22.138], [2.166, 9.315, 16.781], [0.153, 2.65, 20.326], [5.478, 9.768, 20.292], [4.158, 0.987, 21.944], [7.009, 6.237, 23.957], [4.199, 9.739, 23.902], [0.651, 2.332, 14.87], [6.206, 0.993, 14.836], [8.154, 0.988, 23.526], [0.544, 0.964, 18.387], [4.199, 6.235, 23.897], [8.158, 7.987, 23.528], [1.442, 7.987, 22.138], [2.905, 4.485, 23.528], [7.006, 2.74, 23.955], [6.689, 7.986, 22.14], [5.569, 2.739, 22.428], [7.008, 9.736, 23.954], [9.378, 0.943, 19.756], [8.222, 0.687, 18.025], [5.57, 9.736, 22.429], [5.659, 1.073, 18.268], [8.073, 9.626, 19.915], [0.319, 2.738, 22.425], [5.163, 8.326, 18.165], [8.156, 4.488, 23.527], [1.433, 0.987, 22.137], [1.233, 2.915, 18.6], [0.321, 6.239, 22.428], [5.363, 2.857, 20.325], [7.218, 2.49, 17.779], [4.164, 7.993, 21.947], [4.196, 2.737, 23.896], [0.004, 7.943, 18.156], [8.934, 4.008, 14.262], [6.307, 6.308, 17.712], [8.187, 2.614, 19.752], [10.241, 0.158, 11.69], [2.824, 7.892, 14.548], [2.203, 3.471, 16.908], [4.345, 4.942, 17.641], [1.016, 7.766, 15.628], [2.613, 6.017, 13.354], [9.141, 2.81, 16.878], [6.517, 2.607, 15.935], [9.252, 8.124, 15.135], [4.023, 9.13, 15.696], [7.614, 6.266, 15.645], [9.191, 6.156, 13.942], [7.381, 8.091, 15.51], [3.481, 6.884, 11.636], [2.714, 2.376, 14.175], [0.695, 6.136, 14.363], [7.005, 8.521, 13.7], [6.291, 0.397, 12.941], [9.41, 2.552, 15.122]]}, "structure_after_r2SCAN": {"cell_angstrom": [10.5, 10.5, 29.0], "elements": "O Si O Si O O O Si Si Si Si O O O O O O O Si O O O O O O O O Si Si O O O Si Si Si Si O O O O O Si O Si Si O O Si O O O Si Si Si O O Si O O O O O O O O O O Si Si O O Si O O O O Hf O Hf O Hf O O O O O O O Hf O O O O Hf O Hf Hf Hf Hf Hf O O O O O O O O Hf Hf O O O O O O O O Hf Hf O O Hf O Hf O O Hf O Hf O Hf O O Hf O Hf O Hf Hf O Hf O O O O Lu O O O O O Lu Lu O O O Lu O Lu W O Lu O O O W", "tags": "11100011011101111000110011011101001011001111000111100000000100000100000112211211111112122112122122112222121111211122211212222222211211212212112211111111111111111111111", "positions_angstrom": [[8.235, 5.194, 11.761], [2.813, 5.333, 16.282], [6.332, 2.562, 9.369], [8.991, 2.382, 6.146], [5.299, 9.043, 7.045], [9.316, 6.219, 5.06], [1.915, 1.107, 12.936], [6.526, 9.673, 12.149], [4.609, 7.704, 7.628], [1.53, 3.95, 11.117], [5.068, 3.281, 10.081], [1.993, 0.389, 10.352], [9.418, 9.768, 7.407], [0.723, 2.559, 11.082], [7.107, 5.297, 9.477], [8.315, 1.466, 14.395], [4.452, 4.721, 9.476], [3.86, 3.095, 7.933], [1.38, 1.75, 6.505], [6.755, 5.609, 5.052], [2.586, 4.008, 12.352], [4.641, 7.656, 9.24], [10.026, 8.776, 5.059], [5.055, 3.831, 5.793], [5.834, 3.922, 11.406], [8.628, 1.007, 9.737], [8.08, 2.36, 7.5], [4.734, 7.563, 10.877], [9.659, 5.906, 11.164], [9.596, 7.269, 11.952], [10.437, 7.407, 7.257], [6.33, 10.322, 15.812], [5.292, 5.45, 5.726], [2.692, 6.386, 6.077], [2.868, 1.153, 9.24], [8.342, 5.941, 8.686], [5.969, 6.596, 11.421], [9.686, 5.728, 9.559], [0.071, 2.704, 6.418], [8.96, 0.892, 5.441], [1.954, 4.301, 9.573], [1.117, 1.034, 11.566], [0.526, 5.153, 11.639], [9.169, 10.192, 10.569], [9.948, 10.167, 5.909], [8.339, 5.241, 7.245], [8.464, 3.611, 5.227], [7.462, 1.572, 8.762], [5.247, 9.027, 11.417], [7.852, 9.553, 11.254], [1.876, 6.671, 16.626], [4.161, 2.634, 6.411], [5.199, 0.071, 7.56], [8.218, 5.172, 5.626], [0.951, 0.298, 5.906], [2.693, 2.35, 5.739], [10.4, 7.28, 5.627], [2.547, 5.174, 7.17], [3.906, 0.121, 8.538], [9.973, 9.053, 9.692], [8.208, 7.57, 8.526], [5.4, 6.366, 7.093], [3.919, 6.022, 5.042], [6.625, 0.3, 8.267], [1.715, 1.569, 8.068], [3.807, 2.207, 10.205], [4.995, 1.237, 6.434], [9.597, 8.398, 8.257], [3.162, 4.442, 8.498], [3.12, 7.67, 6.971], [1.366, 6.71, 5.225], [6.742, 5.241, 11.052], [3.244, 5.149, 14.754], [1.36, 10.323, 23.609], [1.361, 6.826, 23.613], [10.063, 6.889, 20.005], [3.753, 4.94, 19.426], [1.358, 3.323, 23.609], [6.376, 10.338, 18.106], [7.55, 6.921, 19.392], [4.019, 1.663, 19.487], [5.414, 7.898, 15.636], [9.975, 5.155, 18.048], [4.656, 6.816, 19.736], [2.662, 3.003, 18.998], [3.765, 5.076, 21.6], [1.95, 8.248, 19.048], [9.014, 5.081, 21.598], [2.511, 8.574, 23.185], [2.707, 10.633, 19.224], [-0.263, 10.21, 19.928], [9.018, 8.573, 21.6], [1.844, 5.309, 19.201], [2.507, 1.574, 23.182], [6.286, 1.576, 21.796], [0.766, 6.749, 18.357], [-0.075, 10.324, 22.08], [5.176, 6.825, 22.084], [3.779, 8.746, 19.492], [8.781, 8.499, 19.41], [9.011, 1.58, 21.597], [1.04, 5.076, 21.795], [9.051, 10.328, 23.548], [9.049, 3.328, 23.549], [6.952, 4.931, 17.971], [9.053, 6.825, 23.555], [4.128, 1.169, 14.764], [7.428, 8.673, 17.392], [1.061, 10.108, 18.255], [8.508, 5.07, 19.44], [6.29, 5.077, 21.794], [1.93, 9.825, 16.494], [-0.261, 3.288, 19.967], [5.116, 10.345, 19.951], [3.761, 1.575, 21.599], [6.612, 6.825, 23.612], [3.802, 10.326, 23.557], [0.496, 2.559, 14.78], [6.11, 1.34, 14.513], [7.757, 1.576, 23.181], [0.226, 1.504, 18.098], [3.802, 6.823, 23.553], [7.761, 8.574, 23.183], [1.045, 8.575, 21.793], [2.507, 5.073, 23.183], [6.609, 3.327, 23.61], [6.292, 8.574, 21.795], [5.172, 3.326, 22.083], [6.611, 10.324, 23.61], [9.024, 1.476, 19.422], [7.882, 1.184, 17.719], [5.173, 10.324, 22.084], [5.32, 1.645, 17.933], [7.708, 10.189, 19.651], [-0.078, 3.326, 22.08], [4.738, 8.963, 17.78], [7.759, 5.076, 23.183], [1.036, 1.575, 21.793], [0.842, 3.478, 18.235], [-0.076, 6.826, 22.084], [4.989, 3.428, 19.992], [6.909, 2.999, 17.445], [3.767, 8.581, 21.602], [3.799, 3.325, 23.552], [-0.31, 8.493, 17.79], [8.864, 4.335, 14.125], [6.006, 6.798, 17.555], [7.803, 3.125, 19.437], [10.221, 0.211, 11.679], [2.606, 8.264, 14.296], [1.908, 4.016, 16.614], [4.078, 5.419, 17.398], [0.789, 8.276, 15.344], [2.326, 6.328, 13.164], [8.982, 3.2, 16.723], [6.397, 3.005, 15.543], [9.038, 8.6, 14.976], [3.826, 9.493, 15.466], [7.505, 6.694, 15.599], [8.952, 6.479, 13.829], [7.211, 8.5, 15.379], [3.37, 7.086, 11.524], [2.586, 2.661, 14.091], [0.434, 6.507, 14.294], [6.835, 8.825, 13.565], [6.2, 0.673, 12.637], [9.266, 2.859, 14.979]]}, "run_times": ["melt and quench of 2 cells with the learned potential PET-MAD, 64 runs (167 atoms): 3,317 to 6,830 s each on 4 vCPUs (AMD EPYC).", "r²SCAN relaxation, 128 runs (167 atoms): 148 to 882 s each on 16 vCPUs (AMD EPYC, Intel Xeon).", "HSE06 single point, 4 runs (167 atoms): 535 to 853 s each on 16 vCPUs (AMD EPYC, Intel Xeon)."]}